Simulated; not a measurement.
{"material": "amorphous Mg₀.₇Hf₀.₃O₀.₉₅N₀.₂₄ on Si", "family": "amorphous insulators on silicon, germanium and other cubic channels", "design": {"channel": "Si", "host": "Mg", "guest": "Hf", "share": 0.3, "nitrogen": 0.2}, "what": "one periodic stack of amorphous Mg₀.₇Hf₀.₃O₀.₉₅N₀.₂₄ and Si(001), with two interfaces", "formula": "Hf19Mg44N18O71Si88", "method": "A stack is periodic, with two abrupt interfaces on Si(001), and has no native oxide, interlayer, hydrogen or fixed charge. The insulator has just enough extra anions to take the electrons of the faces' cut bonds. The insulator was melted and quenched between the faces by the learned potential PET-MAD, with every mass set to 25 u, under restraints that keep the channel whole, its back bonds free of anions, the anions apart and the film unpolarised. Then r²SCAN relaxed it for up to about eight steps at one k-point, with the channel's inner planes held, and lined up the two sides by the potentials at their atoms. The insulator's edges are medians over 6 cells of the glass alone, which PET-MAD quenched and r²SCAN relaxed. They are from PBE0 with 1/ε∞ of exact exchange, in one snapshot of PET-MAD's zero-point and 300 K vibrations. The channel's edges are HSE06's at r²SCAN's lattice, with the valence edge raised as spin–orbit coupling raises r²SCAN's. The code is our DFT code, but for the channel's lattice and spin–orbit shift and the glass's ε∞, which are VASP's.", "check_against_measurements": {"summary": "This method failed its check, against internal photoemission from one group on 12 channels and photoemission from seven groups on silicon. Between channels, a change in the insulator's conduction edge over the channel's valence edge was 0.68 eV off (root mean square), where 0.5 was allowed and predicting no change gives 0.70. A change of insulator was 0.69 eV off for electrons, against 0.64, and 0.87 for holes, against 0.92. Without silica, both were about twice as far off as predicting no change. Against internal photoemission, the conduction edges of insulators other than silica lay 0.5 eV too low on silicon, on average, and 0.5 eV too high on germanium. Barriers for holes were 0.7 eV too high on average, and Al₂O₃'s and HfO₂'s on silicon 0.9 to 2.3 eV too high. Nine of the alloy channels weren't compared, SiGe among them. The channel's gap, which the barrier for electrons subtracts, is unchecked, as are the density, the permittivity and the bonds.", "properties": {}}, "caveats": ["The potential feels no long-range field, and it sets where the ions near the interface end up, and so the interface's dipole. Melting eight pairs again in r²SCAN moved their mean barriers by up to 0.7 eV, and the standard errors leave that out.", "A stack has a gap if r²SCAN gives it over 0.3 eV at its one k-point. The others are averaged in, and the mean is unsound if they are the majority.", "By our own rule, a cell is partly crystallised if its cations' strongest Bragg peak is over half a perfect crystal's. Glassy ones have 0.15 to 0.4 of it, and some lie between.", "The hybrid's gaps of these glasses can miss those of real films by about 2 eV either way. Silica's is 9.9 eV against a measured 8.9 (Afanas'ev and Stesmans, 2000)."], "against_photoemission": "This very pair wasn't compared. In the check's MgO on Si, the insulator's conduction edge over the channel's valence edge is 0.80 eV below one group's measured value, and the barrier for holes is 0.31 eV above what follows from that group's gap of the insulator. Nitrogen moves the valence edge, and this design may miss by another amount.", "this_stack": {"electron_barrier_ev": 1.594, "hole_barrier_ev": 1.935, "r2scan_gap_at_one_k_point_ev": 0.517}, "mean_of_all_stacks": {"electron_barrier_ev": 1.097, "hole_barrier_ev": 2.432, "percent_with_a_gap": 90.0}, "partly_crystallised": false, "strongest_bragg_peak_of_the_cations": 0.301, "mean_atom_of_the_channel_faces": {"bonds_to_insulator_anions": 1.938, "bonds_to_insulator_cations": 0.25, "bonds_along_the_face": 0.125, "share_with_under_four_bonds": 0.0}, "largest_force_left_ev_angstrom": 0.049, "quench_ps": 14.1, "structure_from_learned_potential": {"lattice_angstrom": [[10.88, 0.0, 0.0], [0.0, 10.88, 0.0], [0.0, 0.0, 31.475]], "sites_fractional": [["Si", 0.9724, 0.9843, 0.4253], ["Si", 0.2803, 0.2694, 0.4356], ["Si", 0.9902, 0.467, 0.4293], ["Si", 0.29, 0.8067, 0.4296], ["Si", 0.4569, 0.9632, 0.4332], ["Si", 0.775, 0.2745, 0.4346], ["Si", 0.4708, 0.4967, 0.4473], ["Si", 0.7885, 0.7527, 0.4352], ["Si", 0.138, 0.3703, 0.3879], ["Si", 0.3795, 0.1238, 0.3899], ["Si", 0.1303, 0.8839, 0.3867], ["Si", 0.3816, 0.634, 0.3911], ["Si", 0.6272, 0.3876, 0.3929], ["Si", 0.8616, 0.128, 0.3859], ["Si", 0.6251, 0.8654, 0.3955], ["Si", 0.883, 0.6154, 0.3878], ["Si", 0.0014, 0.2491, 0.346], ["Si", 0.2531, 0.0077, 0.3443], ["Si", 0.0045, 0.7496, 0.3459], ["Si", 0.2559, 0.5061, 0.3465], ["Si", 0.5074, 0.2545, 0.3481], ["Si", 0.7408, 0.994, 0.3466], ["Si", 0.5048, 0.7513, 0.3467], ["Si", 0.7487, 0.5, 0.3457], ["Si", 0.125, 0.125, 0.3024], ["Si", 0.375, 0.375, 0.3024], ["Si", 0.125, 0.625, 0.3024], ["Si", 0.375, 0.875, 0.3024], ["Si", 0.625, 0.125, 0.3024], ["Si", 0.875, 0.375, 0.3024], ["Si", 0.625, 0.625, 0.3024], ["Si", 0.875, 0.875, 0.3024], ["Si", 0.0, 0.0, 0.2592], ["Si", 0.25, 0.25, 0.2592], ["Si", 0.0, 0.5, 0.2592], ["Si", 0.25, 0.75, 0.2592], ["Si", 0.5, 0.0, 0.2592], ["Si", 0.75, 0.25, 0.2592], ["Si", 0.5, 0.5, 0.2592], ["Si", 0.75, 0.75, 0.2592], ["Si", 0.125, 0.375, 0.216], ["Si", 0.375, 0.125, 0.216], ["Si", 0.125, 0.875, 0.216], ["Si", 0.375, 0.625, 0.216], ["Si", 0.625, 0.375, 0.216], ["Si", 0.875, 0.125, 0.216], ["Si", 0.625, 0.875, 0.216], ["Si", 0.875, 0.625, 0.216], ["Si", 0.0, 0.25, 0.1728], ["Si", 0.25, 0.0, 0.1728], ["Si", 0.0, 0.75, 0.1728], ["Si", 0.25, 0.5, 0.1728], ["Si", 0.5, 0.25, 0.1728], ["Si", 0.75, 0.0, 0.1728], ["Si", 0.5, 0.75, 0.1728], ["Si", 0.75, 0.5, 0.1728], ["Si", 0.125, 0.125, 0.1296], ["Si", 0.375, 0.375, 0.1296], ["Si", 0.125, 0.625, 0.1296], ["Si", 0.375, 0.875, 0.1296], ["Si", 0.625, 0.125, 0.1296], ["Si", 0.875, 0.375, 0.1296], ["Si", 0.625, 0.625, 0.1296], ["Si", 0.875, 0.875, 0.1296], ["Si", 0.9937, 0.005, 0.0857], ["Si", 0.2502, 0.2501, 0.0878], ["Si", 0.9984, 0.5024, 0.0869], ["Si", 0.2494, 0.75, 0.0845], ["Si", 0.5, 0.002, 0.085], ["Si", 0.7446, 0.252, 0.0833], ["Si", 0.4949, 0.5024, 0.0859], ["Si", 0.7511, 0.7542, 0.0843], ["Si", 0.1199, 0.3718, 0.0467], ["Si", 0.3804, 0.137, 0.0433], ["Si", 0.1242, 0.8831, 0.0435], ["Si", 0.3638, 0.6158, 0.0398], ["Si", 0.6125, 0.3772, 0.0404], ["Si", 0.8677, 0.1258, 0.0382], ["Si", 0.6234, 0.8825, 0.0393], ["Si", 0.8904, 0.6345, 0.0417], ["Si", 0.0193, 0.2349, 0.0003], ["Si", 0.2338, 0.0312, 0.0051], ["Si", 0.9925, 0.7838, 0.9946], ["Si", 0.2356, 0.4761, 0.9968], ["Si", 0.4565, 0.2808, 0.992], ["Si", 0.7656, 0.9871, 0.9904], ["Si", 0.5208, 0.7213, 0.0029], ["Si", 0.7435, 0.5197, 0.0056], ["Mg", 0.987, 0.0883, 0.6601], ["Hf", 0.1077, 0.1767, 0.8317], ["N", 0.912, 0.3419, 0.4457], ["Mg", 0.6475, 0.0708, 0.7865], ["O", 0.6939, 0.3686, 0.7019], ["Mg", 0.7224, 0.7884, 0.5353], ["O", 0.9975, 0.2812, 0.9499], ["O", 0.6386, 0.8411, 0.7186], ["O", 0.0019, 0.0488, 0.4703], ["Mg", 0.2053, 0.6082, 0.4939], ["O", 0.4469, 0.8399, 0.655], ["Hf", 0.3502, 0.1364, 0.526], ["O", 0.1341, 0.1377, 0.9867], ["N", 0.7982, 0.407, 0.6247], ["Mg", 0.9103, 0.882, 0.775], ["Mg", 0.0513, 0.6796, 0.6909], ["O", 0.5718, 0.4741, 0.4871], ["Mg", 0.6382, 0.8402, 0.8641], ["O", 0.797, 0.7636, 0.8065], ["Hf", 0.9318, 0.5785, 0.5269], ["Mg", 0.1923, 0.2351, 0.9308], ["Mg", 0.5809, 0.5151, 0.8432], ["O", 0.3089, 0.1328, 0.7898], ["N", 0.2803, 0.2189, 0.5818], ["N", 0.7589, 0.0102, 0.9362], ["N", 0.9296, 0.2271, 0.8358], ["Mg", 0.8039, 0.6511, 0.7157], ["O", 0.8323, 0.6794, 0.5674], ["O", 0.5136, 0.2211, 0.5303], ["N", 0.528, 0.2316, 0.9474], ["O", 0.3208, 0.7151, 0.5703], ["Mg", 0.4365, 0.866, 0.5767], ["Mg", 0.6296, 0.0837, 0.5101], ["O", 0.7431, 0.2092, 0.5706], ["O", 0.4249, 0.4491, 0.8165], ["O", 0.8562, 0.9726, 0.6354], ["O", 0.7237, 0.2384, 0.7744], ["O", 0.0392, 0.9464, 0.5583], ["Mg", 0.4868, 0.501, 0.7471], ["N", 0.3314, 0.3667, 0.9734], ["Hf", 0.4479, 0.6045, 0.5396], ["O", 0.048, 0.5366, 0.4721], ["O", 0.1215, 0.9731, 0.6408], ["O", 0.1007, 0.1013, 0.8938], ["Mg", 0.4498, 0.0111, 0.8325], ["N", 0.0284, 0.793, 0.941], ["O", 0.7859, 0.7001, 0.4835], ["O", 0.5934, 0.9184, 0.8104], ["O", 0.5633, 0.4849, 0.9042], ["N", 0.5671, 0.1661, 0.843], ["Hf", 0.244, 0.4589, 0.8375], ["Mg", 0.7476, 0.4251, 0.7648], ["O", 0.802, 0.0169, 0.7548], ["Hf", 0.6127, 0.4363, 0.6509], ["O", 0.8135, 0.4268, 0.5306], ["O", 0.2673, 0.3192, 0.8808], ["O", 0.5353, 0.6949, 0.8403], ["O", 0.6382, 0.6242, 0.9903], ["Mg", 0.1763, 0.2974, 0.6421], ["Hf", 0.8532, 0.586, 0.6259], ["Mg", 0.1335, 0.0851, 0.5843], ["Hf", 0.5419, 0.6968, 0.6853], ["N", 0.023, 0.4735, 0.5726], ["Mg", 0.6292, 0.2116, 0.7168], ["O", 0.4437, 0.6995, 0.7485], ["N", 0.6941, 0.6377, 0.654], ["O", 0.4596, 0.3184, 0.7454], ["Mg", 0.7372, 0.2734, 0.8394], ["Mg", 0.1732, 0.8518, 0.5308], ["O", 0.0152, 0.6953, 0.6255], ["N", 0.1304, 0.5336, 0.9621], ["N", 0.1411, 0.3496, 0.8021], ["Mg", 0.1087, 0.4089, 0.7422], ["Mg", 0.8406, 0.6332, 0.8508], ["Hf", 0.7061, 0.059, 0.6052], ["Mg", 0.036, 0.2223, 0.4763], ["Mg", 0.3967, 0.8825, 0.9319], ["Mg", 0.6204, 0.6385, 0.9276], ["O", 0.3866, 0.592, 0.4786], ["Mg", 0.8487, 0.8421, 0.9276], ["O", 0.7515, 0.9728, 0.5417], ["Hf", 0.6091, 0.1169, 0.9062], ["O", 0.5503, 0.7535, 0.5449], ["O", 0.9255, 0.3824, 0.7563], ["Mg", 0.2868, 0.5434, 0.6783], ["Hf", 0.1679, 0.6096, 0.5938], ["Mg", 0.3953, 0.4198, 0.9148], ["O", 0.4806, 0.0191, 0.4815], ["O", 0.0067, 0.2111, 0.537], ["Mg", 0.1409, 0.9381, 0.9192], ["Mg", 0.8734, 0.3664, 0.6895], ["O", 0.2781, 0.983, 0.9586], ["O", 0.5159, 0.0878, 0.7408], ["Mg", 0.3812, 0.3822, 0.5949], ["O", 0.3568, 0.0635, 0.6758], ["O", 0.1723, 0.5736, 0.7245], ["Mg", 0.4483, 0.2695, 0.8094], ["N", 0.6613, 0.5869, 0.7521], ["Hf", 0.1336, 0.6453, 0.9128], ["O", 0.5012, 0.2953, 0.6343], ["Hf", 0.9057, 0.1714, 0.766], ["Mg", 0.4249, 0.1396, 0.6222], ["Mg", 0.9216, 0.039, 0.5267], ["O", 0.7095, 0.2248, 0.4791], ["O", 0.0268, 0.2189, 0.6204], ["O", 0.9172, 0.7974, 0.7169], ["O", 0.2369, 0.4609, 0.6274], ["O", 0.0901, 0.6857, 0.538], ["Mg", 0.2652, 0.701, 0.755], ["O", 0.537, 0.4676, 0.5723], ["Mg", 0.9847, 0.8655, 0.6096], ["Hf", 0.3505, 0.732, 0.8489], ["O", 0.86, 0.8642, 0.9926], ["Hf", 0.909, 0.3224, 0.581], ["O", 0.8803, 0.8714, 0.4372], ["O", 0.4898, 0.7491, 0.9528], ["O", 0.5095, 0.9513, 0.8916], ["O", 0.2377, 0.6411, 0.8121], ["Hf", 0.3477, 0.1868, 0.7295], ["N", 0.2284, 0.228, 0.4847], ["O", 0.9272, 0.1932, 0.7031], ["O", 0.2267, 0.709, 0.6534], ["O", 0.2278, 0.7826, 0.4759], ["N", 0.0485, 0.0459, 0.7875], ["O", 0.3042, 0.5745, 0.8895], ["O", 0.5325, 0.0196, 0.5905], ["O", 0.2556, 0.8071, 0.898], ["O", 0.2114, 0.2916, 0.7031], ["Hf", 0.6429, 0.3558, 0.5302], ["O", 0.9269, 0.5452, 0.6856], ["O", 0.3865, 0.3747, 0.4412], ["N", 0.467, 0.5297, 0.6797], ["O", 0.2973, 0.9738, 0.5504], ["Hf", 0.2631, 0.885, 0.6693], ["O", 0.2767, 0.4936, 0.5456], ["O", 0.7464, 0.7287, 0.8962], ["Mg", 0.9607, 0.4119, 0.8233], ["Mg", 0.5258, 0.9761, 0.6931], ["O", 0.7512, 0.2458, 0.9007], ["N", 0.0133, 0.5475, 0.874], ["Mg", 0.9146, 0.1706, 0.9031], ["Mg", 0.7893, 0.9325, 0.6974], ["O", 0.7579, 0.4624, 0.8299], ["Mg", 0.1667, 0.3424, 0.5441], ["Mg", 0.2137, 0.9696, 0.7793], ["O", 0.6581, 0.0779, 0.6676], ["O", 0.7943, 0.4708, 0.9592], ["Mg", 0.665, 0.3646, 0.9341], ["Hf", 0.6167, 0.7535, 0.7778], ["O", 0.3244, 0.886, 0.8174], ["Mg", 0.9661, 0.4568, 0.9361], ["O", 0.2218, 0.8627, 0.7288]]}, "structure_after_r2scan": {"lattice_angstrom": [[10.88, 0.0, 0.0], [0.0, 10.88, 0.0], [0.0, 0.0, 31.475]], "sites_fractional": [["Si", 0.9718, 0.9822, 0.4263], ["Si", 0.2804, 0.2676, 0.4368], ["Si", 0.9886, 0.4677, 0.4304], ["Si", 0.2892, 0.8053, 0.4305], ["Si", 0.4545, 0.9595, 0.4345], ["Si", 0.7761, 0.2716, 0.4364], ["Si", 0.4613, 0.5, 0.4497], ["Si", 0.7871, 0.753, 0.4357], ["Si", 0.1371, 0.3701, 0.3896], ["Si", 0.3773, 0.1204, 0.3912], ["Si", 0.1284, 0.8808, 0.3864], ["Si", 0.3816, 0.6326, 0.3905], ["Si", 0.6342, 0.3732, 0.3894], ["Si", 0.8622, 0.1278, 0.3853], ["Si", 0.6242, 0.8654, 0.3969], ["Si", 0.8818, 0.6155, 0.389], ["Si", 0.0021, 0.2504, 0.3463], ["Si", 0.2519, 0.0061, 0.3446], ["Si", 0.0023, 0.748, 0.3461], ["Si", 0.2551, 0.5029, 0.3471], ["Si", 0.5021, 0.2493, 0.348], ["Si", 0.7398, 0.9929, 0.3471], ["Si", 0.5058, 0.7517, 0.3468], ["Si", 0.7498, 0.5012, 0.3457], ["Si", 0.125, 0.125, 0.3024], ["Si", 0.375, 0.375, 0.3024], ["Si", 0.125, 0.625, 0.3024], ["Si", 0.375, 0.875, 0.3024], ["Si", 0.625, 0.125, 0.3024], ["Si", 0.875, 0.375, 0.3024], ["Si", 0.625, 0.625, 0.3024], ["Si", 0.875, 0.875, 0.3024], ["Si", 0.0, 0.0, 0.2592], ["Si", 0.25, 0.25, 0.2592], ["Si", 0.0, 0.5, 0.2592], ["Si", 0.25, 0.75, 0.2592], ["Si", 0.5, 0.0, 0.2592], ["Si", 0.75, 0.25, 0.2592], ["Si", 0.5, 0.5, 0.2592], ["Si", 0.75, 0.75, 0.2592], ["Si", 0.125, 0.375, 0.216], ["Si", 0.375, 0.125, 0.216], ["Si", 0.125, 0.875, 0.216], ["Si", 0.375, 0.625, 0.216], ["Si", 0.625, 0.375, 0.216], ["Si", 0.875, 0.125, 0.216], ["Si", 0.625, 0.875, 0.216], ["Si", 0.875, 0.625, 0.216], ["Si", 0.0, 0.25, 0.1728], ["Si", 0.25, 0.0, 0.1728], ["Si", 0.0, 0.75, 0.1728], ["Si", 0.25, 0.5, 0.1728], ["Si", 0.5, 0.25, 0.1728], ["Si", 0.75, 0.0, 0.1728], ["Si", 0.5, 0.75, 0.1728], ["Si", 0.75, 0.5, 0.1728], ["Si", 0.125, 0.125, 0.1296], ["Si", 0.375, 0.375, 0.1296], ["Si", 0.125, 0.625, 0.1296], ["Si", 0.375, 0.875, 0.1296], ["Si", 0.625, 0.125, 0.1296], ["Si", 0.875, 0.375, 0.1296], ["Si", 0.625, 0.625, 0.1296], ["Si", 0.875, 0.875, 0.1296], ["Si", 0.9952, 0.0032, 0.0862], ["Si", 0.2502, 0.2491, 0.0884], ["Si", 0.9992, 0.5015, 0.0877], ["Si", 0.2509, 0.7478, 0.0853], ["Si", 0.5001, 0.002, 0.0857], ["Si", 0.7434, 0.2521, 0.084], ["Si", 0.4957, 0.5007, 0.086], ["Si", 0.7511, 0.754, 0.085], ["Si", 0.1208, 0.3717, 0.0477], ["Si", 0.3809, 0.1358, 0.0441], ["Si", 0.1244, 0.8783, 0.0444], ["Si", 0.3628, 0.6125, 0.0404], ["Si", 0.6112, 0.3738, 0.0403], ["Si", 0.8656, 0.1231, 0.0403], ["Si", 0.6227, 0.8821, 0.0404], ["Si", 0.8893, 0.6321, 0.043], ["Si", 0.0174, 0.2316, 0.0037], ["Si", 0.2346, 0.0269, 0.007], ["Si", 0.9888, 0.781, 0.9966], ["Si", 0.2363, 0.472, 0.997], ["Si", 0.4533, 0.2765, 0.9915], ["Si", 0.7666, 0.9851, 0.9919], ["Si", 0.5205, 0.7199, 0.0054], ["Si", 0.7426, 0.5179, 0.0072], ["Mg", 0.9752, 0.0808, 0.6579], ["Hf", 0.0999, 0.1703, 0.8357], ["N", 0.9081, 0.3443, 0.4477], ["Mg", 0.641, 0.0714, 0.7859], ["O", 0.6835, 0.362, 0.7033], ["Mg", 0.7166, 0.7864, 0.5343], ["O", 0.9933, 0.2736, 0.9533], ["O", 0.6275, 0.8344, 0.7158], ["O", 0.0052, 0.05, 0.4702], ["Mg", 0.1998, 0.6075, 0.4961], ["O", 0.4426, 0.8428, 0.6489], ["Hf", 0.3476, 0.1328, 0.5276], ["O", 0.1317, 0.1332, 0.9913], ["N", 0.7947, 0.401, 0.6258], ["Mg", 0.897, 0.8766, 0.7758], ["Mg", 0.0475, 0.677, 0.6919], ["O", 0.568, 0.474, 0.4865], ["Mg", 0.6494, 0.8306, 0.8576], ["O", 0.7872, 0.7688, 0.8123], ["Hf", 0.928, 0.5808, 0.5272], ["Mg", 0.1792, 0.2207, 0.9342], ["Mg", 0.5781, 0.5058, 0.8468], ["O", 0.3206, 0.1199, 0.7886], ["N", 0.2762, 0.2135, 0.5833], ["N", 0.7637, 0.0095, 0.9379], ["N", 0.9244, 0.2186, 0.8385], ["Mg", 0.7967, 0.6444, 0.7143], ["O", 0.8401, 0.6965, 0.5687], ["O", 0.5078, 0.2228, 0.5293], ["N", 0.5237, 0.2226, 0.9475], ["O", 0.3194, 0.7084, 0.5716], ["Mg", 0.4317, 0.8623, 0.5781], ["Mg", 0.6232, 0.0824, 0.5111], ["O", 0.7382, 0.2071, 0.5698], ["O", 0.4152, 0.4222, 0.8403], ["O", 0.8524, 0.9597, 0.6314], ["O", 0.7297, 0.2329, 0.7771], ["O", 0.0333, 0.9447, 0.5577], ["Mg", 0.5034, 0.4953, 0.7383], ["N", 0.3321, 0.365, 0.9735], ["Hf", 0.4442, 0.6006, 0.5411], ["O", 0.0435, 0.5373, 0.4737], ["O", 0.1238, 0.9798, 0.6428], ["O", 0.0879, 0.0889, 0.8977], ["Mg", 0.4466, 0.9989, 0.8323], ["N", 0.0242, 0.7885, 0.9434], ["O", 0.7824, 0.6967, 0.4838], ["O", 0.5842, 0.9119, 0.8055], ["O", 0.5658, 0.4837, 0.9087], ["N", 0.5665, 0.1555, 0.8438], ["Hf", 0.2257, 0.4496, 0.8435], ["Mg", 0.7478, 0.4151, 0.7659], ["O", 0.7956, 0.0135, 0.7533], ["Hf", 0.6105, 0.4263, 0.6494], ["O", 0.8056, 0.4346, 0.5321], ["O", 0.2371, 0.3048, 0.8849], ["O", 0.53, 0.6855, 0.839], ["O", 0.6393, 0.6252, 0.9924], ["Mg", 0.1755, 0.2869, 0.6431], ["Hf", 0.8544, 0.5789, 0.6259], ["Mg", 0.1362, 0.0712, 0.5863], ["Hf", 0.537, 0.6994, 0.6775], ["N", 0.0142, 0.4762, 0.5743], ["Mg", 0.6852, 0.1826, 0.7112], ["O", 0.4411, 0.6869, 0.744], ["N", 0.6944, 0.637, 0.6523], ["O", 0.4349, 0.3384, 0.7555], ["Mg", 0.7358, 0.2654, 0.8409], ["Mg", 0.167, 0.852, 0.5303], ["O", 0.0142, 0.6921, 0.6272], ["N", 0.125, 0.5303, 0.9649], ["N", 0.1363, 0.3391, 0.8043], ["Mg", 0.114, 0.4004, 0.7438], ["Mg", 0.8367, 0.6277, 0.852], ["Hf", 0.7042, 0.051, 0.6019], ["Mg", 0.0385, 0.2238, 0.4757], ["Mg", 0.395, 0.88, 0.9315], ["Mg", 0.6135, 0.6412, 0.9292], ["O", 0.3776, 0.5911, 0.4806], ["Mg", 0.8444, 0.8366, 0.929], ["O", 0.7505, 0.9695, 0.5401], ["Hf", 0.6074, 0.1085, 0.9064], ["O", 0.5471, 0.7488, 0.5461], ["O", 0.9274, 0.3687, 0.7548], ["Mg", 0.2839, 0.5402, 0.6792], ["Hf", 0.1647, 0.6072, 0.5959], ["Mg", 0.3971, 0.4077, 0.9105], ["O", 0.4749, 0.0138, 0.4832], ["O", 0.0022, 0.2144, 0.5362], ["Mg", 0.1371, 0.9297, 0.9214], ["Mg", 0.8702, 0.3632, 0.6893], ["O", 0.2775, 0.9827, 0.9597], ["O", 0.5316, 0.1078, 0.7358], ["Mg", 0.3755, 0.3787, 0.5959], ["O", 0.3587, 0.0581, 0.6774], ["O", 0.1677, 0.5681, 0.7252], ["Mg", 0.4393, 0.2633, 0.8145], ["N", 0.6676, 0.5807, 0.7549], ["Hf", 0.1304, 0.641, 0.9152], ["O", 0.4958, 0.289, 0.6346], ["Hf", 0.9071, 0.1651, 0.7667], ["Mg", 0.4221, 0.1327, 0.6225], ["Mg", 0.9211, 0.0427, 0.5258], ["O", 0.7076, 0.2211, 0.4795], ["O", 0.02, 0.2186, 0.6212], ["O", 0.9077, 0.7901, 0.7185], ["O", 0.2289, 0.4551, 0.6289], ["O", 0.0877, 0.6863, 0.5398], ["Mg", 0.2638, 0.6937, 0.7556], ["O", 0.5353, 0.4628, 0.573], ["Mg", 0.9509, 0.8385, 0.5979], ["Hf", 0.3471, 0.7206, 0.8504], ["O", 0.8553, 0.859, 0.9948], ["Hf", 0.9056, 0.3202, 0.5812], ["O", 0.8798, 0.8715, 0.4406], ["O", 0.4847, 0.7491, 0.956], ["O", 0.5147, 0.9393, 0.891], ["O", 0.2462, 0.6228, 0.8122], ["Hf", 0.36, 0.1924, 0.7309], ["N", 0.2292, 0.2285, 0.4863], ["O", 0.8889, 0.1798, 0.7005], ["O", 0.2267, 0.706, 0.6543], ["O", 0.2251, 0.7813, 0.4764], ["N", 0.0463, 0.0435, 0.7888], ["O", 0.297, 0.5726, 0.8935], ["O", 0.5294, 0.0211, 0.5858], ["O", 0.2521, 0.8036, 0.8992], ["O", 0.2106, 0.2817, 0.7041], ["Hf", 0.6392, 0.3546, 0.53], ["O", 0.9222, 0.5412, 0.6855], ["O", 0.3878, 0.373, 0.441], ["N", 0.4666, 0.5288, 0.675], ["O", 0.2898, 0.9704, 0.5524], ["Hf", 0.2582, 0.8855, 0.6693], ["O", 0.2737, 0.4881, 0.5473], ["O", 0.7432, 0.7229, 0.8979], ["Mg", 0.9549, 0.403, 0.8251], ["Mg", 0.5225, 0.9779, 0.6926], ["O", 0.7468, 0.2405, 0.9025], ["N", 0.0172, 0.5375, 0.875], ["Mg", 0.9052, 0.1559, 0.907], ["Mg", 0.785, 0.9199, 0.6951], ["O", 0.7589, 0.4557, 0.832], ["Mg", 0.1638, 0.3371, 0.5449], ["Mg", 0.2129, 0.9667, 0.7787], ["O", 0.6597, 0.0596, 0.6639], ["O", 0.7958, 0.4647, 0.9619], ["Mg", 0.6637, 0.3591, 0.9367], ["Hf", 0.5996, 0.744, 0.7747], ["O", 0.3187, 0.8721, 0.8175], ["Mg", 0.9653, 0.4485, 0.9375], ["O", 0.2202, 0.8565, 0.7289]]}, "definitions": "The barrier for holes is the channel's valence edge less the insulator's, and that for electrons is the insulator's conduction edge less the channel's. By our own rule, the glass's valence edge passes over one filled level for every 20 anions, which in oxides usually puts it 0.2 to 0.7 eV under the highest, and with nitrogen can put it further. Its conduction edge passes over up to as many empty levels that are spread over fewer than ten atoms.", "run_times": ["r²SCAN and HSE06 on the channel's crystal in our DFT code (8 atoms): 26 s on 16 vCPUs (Intel Xeon).", "melt, quench and vibrations of the glass with PET-MAD, 6 runs (124 atoms): 1,098 to 3,305 s each on 4 vCPUs (AMD EPYC, Intel Xeon).", "r²SCAN relaxation of the glass in our DFT code, 6 runs (124 atoms): 151 to 532 s each on 16 vCPUs (AMD EPYC, Intel Xeon).", "levels of the glass in our DFT code, once with HSE06 and twice with dielectric-dependent PBE0, 6 runs (124 atoms): 414 to 1,135 s each on 16 vCPUs (AMD EPYC, Intel Xeon).", "melt and quench of the insulator on the channel with PET-MAD, 10 runs (240 atoms): 863 to 1,317 s each on 16 vCPUs (AMD EPYC, Intel Xeon).", "r²SCAN relaxation of the stack in our DFT code, 10 runs (240 atoms): 145 to 435 s each on 16 vCPUs (AMD EPYC, Intel Xeon)."]}